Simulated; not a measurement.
{"material": "amorphous SiO₂/largely crystalline HfO₂ with an oxide layer of 50% Po and 50% Th", "family": "dipole layers between amorphous silica and largely crystalline hafnia", "design": {"dopant": "Th", "codopant": "Po", "share": 50}, "added_cations_1e14_per_cm2": {"Po": 3.63, "Th": 3.63}, "method": "Learned potentials made this structure. NEP89 quenched the two films, and PET-MAD relaxed them, and then, with every mass set to 25 u, melted the middle of the stack at 5000 K, held it at 3200 K for 4.5 ps, cooled it to 1400 K in 9 ps and then to 100 K, and relaxed it. r²SCAN at 500 eV (PAW, Γ point, dipole correction) then relaxed it for up to 12 steps, towards 0.12 eV/Å. Atoms tagged 0 stayed where the potentials put them, and those tagged 2 moved as one body. The undoped stacks' and crystalline oxides' values were calculated beforehand in the DFT code, with the same PAW files. A threshold shift is the vacuum step of a blank, which is the same stack with a layer of HfO₂, less this stack's.", "check_against_measurements": "This method missed its check: for six elements, differences between mean shifts were 0.32 V off, where 0.25 was allowed and predicting no change gives 0.44. That supports a large change's direction, and not its size. The other quantities are unchecked. No measured shift was compared for Po. No measured shift was compared for Th.", "limits": "There is no silicon channel, gate metal or fixed charge, and the layer was put at the interface by hand. The potentials have no explicit long-range electrostatics. PET-MAD's energies favour large dipoles more than r²SCAN's do, so it probably exaggerates differences between layers. The slab's free faces can set its gap. The melt's height is fixed by an assumed volume for each oxide, which the added thickness mostly repeats.", "note": "This is one small glass. Its step scatters from glass to glass by 0.6 to 1.2 V, depending on the layer, so only the mean of many is a prediction. A state's shares are as the DFT code divides it among the atoms, and another division would give other shares.", "zero_of_the_shifts": "The blank only adds HfO₂ to HfO₂, which should shift nothing, yet its vacuum step lies 0.26 ± 0.05 V from that of the stack with no layer, for an unknown cause. So the zero of these shifts is unsure by about that much, and those from the blank were mostly more negative than the measured ones.", "threshold_shift_of_all_cells_V": {"mean": -0.834, "standard_error": 0.07, "cells": 127, "mean_from_the_stack_with_no_layer": -0.569}, "r2SCAN": {"vacuum_step_hafnia_less_silica_eV": -0.325, "slab_gap_eV": 2.822, "highest_filled_state_shares": {"O": 0.95, "Si": 0.0, "Hf": 0.05, "Th": 0.0, "Po": 0.0}, "lowest_empty_state_shares": {"O": 0.47, "Si": 0.02, "Hf": 0.0, "Th": 0.0, "Po": 0.5}, "threshold_shift_V": -0.97, "largest_force_left_eV_per_angstrom": 0.112, "dopants": {"Po": {"effective_coordination_number": 3.88, "oxygen_bond_angstrom": 2.112, "share_of_its_oxygens_on_Si": 0.44, "share_of_its_oxygens_on_Hf": 0.38}, "Th": {"effective_coordination_number": 6.06, "oxygen_bond_angstrom": 2.362, "share_of_its_oxygens_on_Si": 0.5, "share_of_its_oxygens_on_Hf": 0.62}}, "Si_O_Si_bridges": 37, "oxygens_on_one_Si": 22, "O_O_bonds": 0}, "structure_from_the_learned_potentials": {"cell_angstrom": [10.5, 10.5, 30.0], "elements": "O O Si O O O O Si O O O Si O O O Si O Si Si O O O O O O O Si O Si Si O O O Si O O Si O Si O Si O O O O Si O O Si O Si O O O O Si O O Si O O Si Si O O Si Si O Si Si O O O O Hf O O O O O O O O O Hf Hf O Hf Hf O O Hf O Hf O O O Hf O Hf Hf O O O O O O Hf Hf O O O Hf Hf O O Hf O Hf O O Hf O O O Hf O O O O Hf Hf O Hf O O O Hf O O O O Hf Hf O Th O O O Po O O Po Po O Th O O O O O Po O Th O O O Th", "tags": "100010011000011001001011001001101010111110011001111100111000010011110011221211122212221211122112112121212221221112121211222212211112221121112121111111111111111111111111", "positions_angstrom": [[6.356, 8.991, 10.113], [10.329, 9.98, 5.648], [3.38, 1.358, 6.351], [6.757, 5.049, 8.544], [0.968, 9.312, 9.961], [6.169, 8.656, 5.847], [4.841, 9.188, 8.03], [8.311, 1.218, 14.765], [4.436, 6.252, 9.57], [3.032, 5.545, 5.422], [8.821, 7.913, 5.724], [7.364, 7.682, 6.391], [7.902, 3.769, 6.576], [2.421, 8.042, 11.866], [3.052, 2.13, 10.489], [0.332, 0.782, 6.466], [10.494, 8.426, 7.756], [4.163, 2.11, 9.344], [10.331, 9.633, 8.845], [9.469, 2.91, 8.572], [1.21, 3.775, 15.284], [4.723, 3.605, 9.172], [5.793, 5.053, 11.241], [5.302, 0.914, 9.677], [10.488, 4.592, 6.868], [1.016, 7.548, 5.457], [10.228, 3.553, 9.861], [3.54, 8.05, 6.085], [9.413, 3.357, 7.011], [8.995, 5.922, 11.402], [9.152, 4.498, 10.605], [0.295, 0.471, 8.069], [0.44, 2.445, 10.823], [10.304, 8.426, 6.126], [8.282, 5.51, 12.773], [1.853, 0.997, 6.03], [6.184, 7.477, 14.851], [8.253, 7.092, 10.49], [1.234, 8.046, 15.476], [7.033, 2.212, 14.954], [1.838, 1.894, 11.544], [9.912, 2.078, 6.144], [6.963, 6.157, 6.087], [6.989, 5.123, 15.89], [0.904, 4.571, 9.344], [3.625, 4.202, 6.189], [1.872, 6.428, 7.588], [3.703, 9.512, 10.331], [7.754, 8.301, 9.515], [8.014, 0.274, 13.488], [5.488, 4.965, 9.629], [3.041, 5.689, 16.485], [3.558, 1.579, 7.958], [3.666, 2.724, 5.499], [1.304, 1.306, 15.952], [5.048, 9.793, 9.487], [6.662, 2.459, 12.136], [4.324, 0.111, 5.884], [2.386, 6.914, 6.104], [5.187, 4.408, 6.556], [7.48, 7.823, 7.99], [2.19, 9.402, 11.017], [4.714, 9.126, 6.428], [2.556, 3.998, 7.412], [1.873, 0.278, 11.842], [0.255, 2.511, 15.841], [8.231, 6.164, 16.209], [8.164, 0.388, 16.199], [6.7, 4.818, 6.933], [1.29, 4.928, 7.824], [10.152, 3.114, 17.212], [8.844, 9.527, 9.488], [6.396, 5.741, 24.513], [1.146, 8.495, 22.753], [1.002, 0.501, 20.131], [1.138, 5.768, 22.561], [8.165, 4.561, 18.863], [4.847, 2.268, 19.939], [4.577, 0.493, 16.316], [4.65, 8.497, 22.741], [4.648, 0.522, 22.556], [6.396, 0.491, 24.509], [8.382, 8.951, 19.273], [2.894, 5.743, 24.507], [9.899, 9.615, 23.05], [8.144, 1.778, 24.146], [2.914, 6.837, 20.243], [8.145, 7.027, 24.143], [2.098, 8.272, 19.09], [6.462, 0.476, 18.574], [2.605, 8.853, 15.219], [4.646, 1.78, 24.14], [4.645, 3.246, 22.75], [2.967, 3.093, 19.126], [9.655, 0.992, 18.97], [9.896, 8.18, 24.578], [7.781, 7.417, 15.187], [9.675, 3.084, 19.191], [6.394, 8.183, 24.565], [4.259, 8.965, 16.21], [4.646, 7.032, 24.134], [7.948, 2.284, 20.132], [6.394, 2.932, 24.574], [1.153, 7.461, 17.053], [1.142, 3.243, 22.75], [9.893, 5.738, 24.513], [8.152, 8.492, 22.752], [1.119, 5.31, 16.698], [9.891, 4.362, 23.043], [9.892, 2.93, 24.57], [6.194, 7.166, 20.067], [9.941, 4.596, 20.805], [8.204, 0.213, 20.338], [2.892, 4.363, 23.043], [9.948, 9.977, 21.031], [2.899, 8.182, 24.564], [6.5, 3.448, 19.385], [9.899, 0.49, 24.522], [4.731, 5.966, 20.472], [2.967, 4.366, 20.868], [2.893, 2.932, 24.57], [2.899, 9.615, 23.039], [8.151, 0.516, 22.565], [4.647, 5.767, 22.557], [8.372, 6.995, 17.629], [1.144, 1.779, 24.142], [2.9, 0.491, 24.507], [6.276, 4.622, 20.963], [6.115, 3.103, 17.409], [6.433, 9.95, 20.978], [6.317, 1.309, 16.739], [6.396, 4.364, 23.044], [8.142, 3.239, 22.75], [1.143, 7.029, 24.142], [1.008, 2.545, 19.962], [1.29, 6.628, 14.607], [8.143, 5.766, 22.561], [1.222, 5.534, 20.465], [4.642, 1.098, 13.599], [2.471, 9.542, 20.689], [1.141, 0.52, 22.561], [4.774, 4.811, 18.797], [6.402, 9.615, 23.039], [4.804, 4.857, 16.66], [0.032, 6.44, 11.749], [3.172, 2.13, 15.002], [10.422, 8.932, 15.357], [5.26, 7.102, 16.198], [0.3, 7.137, 19.723], [6.191, 0.568, 12.469], [5.708, 6.523, 13.617], [1.393, 4.687, 18.604], [4.726, 0.181, 19.859], [4.292, 6.878, 11.612], [3.432, 3.168, 17.163], [6.583, 4.289, 13.531], [2.053, 2.685, 12.919], [4.689, 3.904, 14.856], [9.699, 5.578, 15.955], [9.645, 2.114, 14.709], [2.798, 1.101, 19.131], [1.149, 5.269, 13.06], [3.061, 5.383, 12.302], [9.455, 9.218, 17.37], [3.793, 8.805, 18.148], [0.853, 9.717, 18.526], [5.69, 9.017, 14.678], [8.308, 6.644, 19.951]]}, "structure_after_r2SCAN": {"cell_angstrom": [10.5, 10.5, 30.0], "elements": "O O Si O O O O Si O O O Si O O O Si O Si Si O O O O O O O Si O Si Si O O O Si O O Si O Si O Si O O O O Si O O Si O Si O O O O Si O O Si O O Si Si O O Si Si O Si Si O O O O Hf O O O O O O O O O Hf Hf O Hf Hf O O Hf O Hf O O O Hf O Hf Hf O O O O O O Hf Hf O O O Hf Hf O O Hf O Hf O O Hf O O O Hf O O O O Hf Hf O Hf O O O Hf O O O O Hf Hf O Th O O O Po O O Po Po O Th O O O O O Po O Th O O O Th", "tags": "100010011000011001001011001001101010111110011001111100111000010011110011221211122212221211122112112121212221221112121211222212211112221121112121111111111111111111111111", "positions_angstrom": [[6.328, 9.033, 10.093], [10.329, 9.98, 5.648], [3.38, 1.358, 6.351], [6.757, 5.049, 8.544], [0.948, 9.331, 9.97], [6.169, 8.656, 5.847], [4.841, 9.188, 8.03], [8.363, 1.508, 14.581], [4.41, 6.27, 9.432], [3.032, 5.545, 5.422], [8.821, 7.913, 5.724], [7.364, 7.682, 6.391], [7.902, 3.769, 6.576], [2.421, 8.125, 11.881], [2.994, 2.166, 10.444], [0.332, 0.782, 6.466], [10.494, 8.426, 7.756], [4.138, 2.131, 9.342], [10.331, 9.633, 8.845], [9.469, 2.91, 8.572], [1.188, 4.163, 15.05], [4.723, 3.605, 9.172], [5.761, 5.175, 11.17], [5.283, 0.948, 9.667], [10.488, 4.592, 6.868], [1.016, 7.548, 5.457], [10.201, 3.583, 9.852], [3.54, 8.05, 6.085], [9.413, 3.357, 7.011], [9.009, 6.016, 11.316], [9.137, 4.572, 10.548], [0.295, 0.471, 8.069], [0.375, 2.453, 10.798], [10.304, 8.426, 6.126], [8.362, 5.638, 12.725], [1.853, 0.997, 6.03], [6.154, 7.803, 14.528], [8.184, 7.143, 10.45], [1.212, 8.436, 15.173], [7.065, 2.492, 14.738], [1.785, 1.957, 11.51], [9.912, 2.078, 6.144], [6.963, 6.157, 6.087], [6.964, 5.464, 15.636], [0.908, 4.57, 9.341], [3.625, 4.202, 6.189], [1.872, 6.428, 7.588], [3.668, 9.566, 10.305], [7.724, 8.357, 9.493], [8.075, 0.534, 13.336], [5.449, 5.005, 9.569], [3.012, 6.06, 16.166], [3.558, 1.579, 7.958], [3.666, 2.724, 5.499], [1.283, 1.701, 15.8], [5.019, 9.833, 9.474], [6.77, 2.633, 11.912], [4.324, 0.111, 5.884], [2.386, 6.914, 6.104], [5.187, 4.408, 6.556], [7.48, 7.823, 7.99], [2.162, 9.465, 11.029], [4.714, 9.126, 6.428], [2.556, 3.998, 7.412], [1.833, 0.348, 11.825], [0.243, 2.902, 15.631], [8.203, 6.52, 15.907], [8.202, 0.729, 16.031], [6.7, 4.818, 6.933], [1.29, 4.928, 7.824], [10.102, 3.534, 16.967], [8.827, 9.565, 9.452], [6.331, 6.182, 24.214], [1.081, 8.936, 22.453], [0.934, 0.946, 19.874], [1.072, 6.208, 22.262], [8.089, 4.961, 18.574], [4.791, 2.689, 19.695], [4.621, 0.807, 16.073], [4.584, 8.938, 22.442], [4.583, 0.963, 22.257], [6.331, 0.932, 24.209], [8.329, 9.32, 19.001], [2.828, 6.183, 24.208], [9.833, 10.056, 22.751], [8.079, 2.219, 23.846], [2.843, 7.262, 19.991], [8.079, 7.468, 23.844], [2.071, 8.702, 18.831], [6.444, 0.871, 18.362], [2.602, 9.229, 14.95], [4.581, 2.22, 23.84], [4.579, 3.686, 22.451], [2.912, 3.5, 18.865], [9.623, 1.426, 18.739], [9.83, 8.62, 24.278], [7.743, 7.749, 14.86], [9.599, 3.502, 18.944], [6.328, 8.623, 24.265], [4.253, 9.3, 15.94], [4.58, 7.473, 23.835], [7.866, 2.692, 19.854], [6.328, 3.373, 24.275], [1.133, 7.869, 16.76], [1.076, 3.684, 22.45], [9.828, 6.179, 24.214], [8.086, 8.933, 22.453], [1.092, 5.728, 16.456], [9.826, 4.802, 22.744], [9.827, 3.371, 24.271], [6.082, 7.597, 19.732], [9.871, 5.038, 20.507], [8.131, 0.606, 20.04], [2.827, 4.804, 22.744], [9.884, 10.383, 20.738], [2.834, 8.622, 24.265], [6.43, 3.857, 19.113], [9.834, 0.93, 24.223], [4.658, 6.385, 20.182], [2.912, 4.793, 20.576], [2.828, 3.372, 24.271], [2.834, 10.055, 22.74], [8.086, 0.957, 22.266], [4.582, 6.208, 22.258], [8.321, 7.366, 17.319], [1.079, 2.219, 23.843], [2.835, 0.931, 24.207], [6.249, 5.091, 20.656], [6.066, 3.451, 17.14], [6.356, 10.351, 20.699], [6.338, 1.642, 16.553], [6.33, 4.804, 22.745], [8.077, 3.679, 22.451], [1.077, 7.47, 23.842], [0.944, 2.987, 19.709], [1.277, 6.999, 14.335], [8.078, 6.207, 22.262], [1.163, 5.964, 20.172], [4.684, 1.476, 13.355], [2.485, 9.984, 20.417], [1.076, 0.961, 22.262], [4.714, 5.213, 18.507], [6.337, 10.055, 22.74], [4.763, 5.227, 16.393], [0.038, 6.576, 11.539], [3.188, 2.425, 14.834], [10.402, 9.317, 15.052], [5.246, 7.452, 15.888], [0.249, 7.536, 19.365], [6.248, 0.795, 12.361], [5.682, 6.8, 13.322], [1.393, 5.096, 18.326], [4.64, 0.605, 19.674], [4.294, 6.976, 11.483], [3.403, 3.544, 16.906], [6.578, 4.44, 13.354], [1.999, 2.826, 12.832], [4.671, 4.218, 14.617], [9.686, 5.971, 15.655], [9.656, 2.462, 14.49], [2.741, 1.516, 18.873], [1.157, 5.55, 12.923], [3.064, 5.529, 12.18], [9.465, 9.499, 17.131], [3.749, 9.167, 17.854], [0.811, 10.122, 18.289], [5.644, 9.332, 14.309], [8.191, 7.022, 19.7]]}, "run_times": ["melt and quench of 2 cells with the learned potential PET-MAD, 64 runs (168 atoms): 4,283 to 6,099 s each on 4 vCPUs (AMD EPYC).", "r²SCAN relaxation, 128 runs (168 atoms): 510 to 3,477 s each on 16 vCPUs (AMD EPYC, Intel Xeon).", "HSE06 single point, 4 runs (168 atoms): 760 to 1,526 s each on 16 vCPUs (AMD EPYC, Intel Xeon)."]}